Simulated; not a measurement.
{"formula": "Sr4Mg3Al5", "space_group": "P6_3/mmc", "property": "electric field gradients and quadrupole couplings", "method": {"name": "r²SCAN", "program": "dft", "known_error": "In our tests on 74 crystals, 83 quadrupole couplings of various elements lay typically 10% from the measured ones, and within 25% four times in five, though small ones can be far off."}, "notes": ["The gradients are for atoms at rest. Vzz is the tensor's principal value of largest size. A coupling is the size of eQVzz/h, for the isotope's tabulated quadrupole moment Q (Stone, IAEA, INDC(NDS)-0833, 2021). A site's number counts its element's sites in the structure's order."], "caution": "Some of these results are doubtful; see the notes after them.", "structure": {"cell": {"a": 6.054, "c": 19.863}, "sites": [["Sr", "4e", 0, 0, 0.1021], ["Sr", "4f", "1/3", "2/3", 0.1615], ["Mg", "6g", 0.5, 0, 0], ["Al", "4f", "1/3", "2/3", 0.6419], ["Al", "6h", 0.8356, 0.6712, 0.25]], "relaxed_in": "r²SCAN", "starting_structure": "a calculated one from the Materials Project"}, "values": {"sites": {"Sr1": {"Vzz_1e21_V_per_m2": -2.78, "asymmetry": 0.0, "isotope": "87Sr", "quadrupole_coupling_size_MHz": 20.5, "highest_NQR_line_MHz": 3.42}, "Sr2": {"Vzz_1e21_V_per_m2": 1.4, "asymmetry": 0.0, "isotope": "87Sr", "quadrupole_coupling_size_MHz": 10.3, "highest_NQR_line_MHz": 1.72}, "Mg": {"Vzz_1e21_V_per_m2": 0.98, "asymmetry": 0.4, "isotope": "25Mg", "quadrupole_coupling_size_MHz": 4.72, "highest_NQR_line_MHz": 1.38}, "Al1": {"Vzz_1e21_V_per_m2": 0.13, "asymmetry": 0.0, "Vzz_axis": "along c", "isotope": "27Al", "quadrupole_coupling_size_MHz": 0.459, "highest_NQR_line_MHz": 0.138}, "Al2": {"Vzz_1e21_V_per_m2": -1.2, "asymmetry": 0.72, "Vzz_axis": "along c", "isotope": "27Al", "quadrupole_coupling_size_MHz": 4.26, "highest_NQR_line_MHz": 1.18}}}, "ground_state": {"method": "r²SCAN", "program": "dft", "energy_above_hull_meV_per_atom": 14, "magnetic_order": "none"}, "notes_on_the_results": {"notes": ["At Al1, a coarser mesh of k-points changes the gradient by 11%.", "By Löwdin's projections, Al1's p orbital along the axis of Vzz holds 0.88 electrons, and the two across it 0.82 each on average; Al2's p orbital along the axis of Vzz holds 0.78 electrons, and the two across it 0.71 each on average. These counts move charge from anions to cations, so they compare only between sites with like neighbours, and to about 0.03 electron. In our tests an imbalance of under 0.2 electron followed the gradient poorly.", "At Sr1, Sr2 and Mg, a coarser mesh of k-points may change the gradient by up to a quarter, or by 0.04 × 10²¹ V/m² where it is small."]}, "run_times": {"this_property": ["r²SCAN single point with electric field gradients, 2 runs (24 atoms): 6 s (192 k-points) and 14 s (484 k-points) on 16 vCPUs (AMD EPYC).", "r²SCAN single point (24 atoms, 192 k-points): 13 s on 16 vCPUs (AMD EPYC).", "Together these used 8.8 vCPU-minutes."]}}